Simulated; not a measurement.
{"formula": "Ac5Pu2S12", "space_group": "C2/m", "property": "magnetic ground state among collinear orders", "method": {"name": "r²SCAN+rVV10", "program": "dft", "known_error": "On compounds of Ce, Yb and the actinides in our tests, it told rightly whether a magnet has a net moment or is an antiferromagnet in 29 of 41, and gave moments to 30 of 43 that have no magnetic order."}, "notes": ["The moments are spins alone, and a site's is that within a sphere whose radius is about 0.4 of its atom's shortest bond.", "A label such as S1 counts that element's sites, in the structure's order.", "The values with spin–orbit coupling rest on a further run, with no atom moved and the spins started along c. All the others leave it out. A small change in an actinide's spin doesn't show that the coupling matters little.", "A partly filled 5f shell has several states in r²SCAN, and a calculation can end in one that is up to 0.1 eV per atom above the lowest, with another gap and another ranking of the magnetic orders.", "The moments on plutonium are the spins alone, without the orbital moment, which opposes the spin and is usually as large or larger. The real moments on plutonium, and their order, may be quite different, or they may vanish.", "The fillings of the 5f orbitals in these states weren't compared, so some of the difference between them may not be a coupling of the spins.", "r²SCAN puts the filled 5f levels of plutonium too high and the empty ones too low, so the real gap may be much wider than r²SCAN's.", "The ground state's band edges weren't searched for again with spin–orbit coupling, so its gap with that may be too wide. The ground state's two gaps alone don't show whether spin–orbit coupling has inverted the bands.", "With spin–orbit coupling a gap in r²SCAN+rVV10 is usually too narrow, unless the bands are inverted, so it needn't be nearer the real one than the gap without."], "caution": "Some of these results are doubtful; see the notes after them.", "values": {"magnetic_order": "ferrimagnetic", "kind_of_order_is_decided_in_this_method": true, "net_moment_μB_per_formula_unit": 1.0, "magnetisation_T": 0.021, "site_moments_μB": {"Pu": [3.95, -3.36], "S1": 0.03, "S4": [0.11, -0.05]}, "with_spin_orbit": {"sizes_of_spin_moments_μB": {"Pu": {"from": 3.09, "to": 3.7}}, "net_spin_moment_μB_per_formula_unit": 0.95}, "without_it_on_the_same_k_points": {"sizes_of_spin_moments_μB": {"Pu": {"from": 3.36, "to": 3.95}}, "net_spin_moment_μB_per_formula_unit": 1.0}, "list_of_orders_from_another_structure_or_filling": [{"order": "spins opposed in half of the Pu–Pu pairs at 3.86 Å, half at 8.09 Å and none at 9.39 Å", "energy_meV_per_magnetic_atom": -8.9}, {"order": "spins opposed in half of the Pu–Pu pairs at 3.86 Å, half at 8.09 Å and all at 9.39 Å", "energy_meV_per_magnetic_atom": -7.1}, {"order": "the ground state's order (spins opposed in all of the Pu–Pu pairs at 3.86 Å, all at 8.09 Å and all at 9.39 Å)", "energy_meV_per_magnetic_atom": -3.1}, {"order": "parallel spins", "energy_meV_per_magnetic_atom": 0}]}, "structure": {"cell": {"a": 16.155, "b": 7.735, "c": 9.383, "beta": 107.44}, "sites": [["Ac", "2a", 0, 0, 0], ["Ac", "4i", 0.2985, 0, 0.139], ["Ac", "4i", 0.3093, 0, 0.6711], ["Pu", "4h", 0, 0.2498, 0.5], ["S", "4i", -0.0002, 0, 0.3125], ["S", "4i", 0.4978, 0, 0.3006], ["S", "8j", 0.1501, 0.2513, 0.0705], ["S", "8j", 0.1677, 0.2668, 0.5833]], "relaxed_in": "r²SCAN+rVV10", "starting_structure": "a calculated one from the Alexandria database"}, "ground_state": {"method": "r²SCAN+rVV10", "program": "dft", "energy_above_hull_meV_per_atom": 140}, "notes_on_the_results": {"notes": ["By their coarse meshes of k-points, the list's energies can be several meV off.", "The runs in the list of orders had another structure, spin state or filling of the orbitals than the ground state, so their energies don't measure the coupling of its spins.", "Spins are opposed in all of the Pu–Pu pairs at 3.87 Å.", "This is the lowest state found from 12 collinear starts. The list's distances and energies, per Pu, are from rougher runs with fewer k-points, on the structure to which parallel spins first relaxed. With the two compared states relaxed and with the full k-points, this state lies 29 meV per Pu below parallel spins. The order that is lowest in the list has no final run to set against this one, so the pattern of the opposed spins is in doubt. The list leaves out further states, from +0.5 up. In the list, the state at 0 is a metal.", "Parallel spins gain 26 meV per Pu by a distortion that changes the crystal's symmetry, to which an opposed order led, and the comparison allows for that. Much of that gain may come from another filling of the f orbitals, and not from the atoms' moves.", "In its magnetic order, a distortion shifts atoms by up to 0.06 Å, which is averaged out in the structure that is given. Before that averaging, half of Pu has 6 S (2 at 2.55, 2 at 2.58 and 2 at 2.64 Å) and half has 6 S (2 at 2.62, 2 at 2.65 and 2 at 2.73 Å)."]}}